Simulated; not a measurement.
{"formula": "YNb3Fe8", "space_group": "P3m1", "property": "magnetic ground state among collinear orders", "method": {"name": "r²SCAN", "program": "dft", "known_error": "On metals of V to Ni other than oxides and halides in our tests, it told rightly whether a magnet has a net moment or is an antiferromagnet in 82 of 96, made strong magnets' net moments 14% too large on average, and gave moments to 13 of 22 that have no magnetic order. Its competing phases and elements may have used any of our builds. Put on one zero, their energies agreed within 0.13 meV per atom in nine of ten, but about one magnetic run in fifty ended in another state."}, "notes": ["The moments are spins alone, and a site's is that within a sphere whose radius is about 0.4 of its atom's shortest bond.", "A label such as Nb1 counts that element's sites, in the structure's order.", "The polarisation is averaged over about 0.1 eV.", "Moments that are too large can reverse the polarisation's sign, as they do in iron.", "r²SCAN puts the magnetic metals Cr, Fe and Co too low in energy beside many of their compounds, so one that has been made can seem unstable, most of all where that element is among its competing phases.", "In our tests r²SCAN made most magnetic metals' net moments too large, a few by over half. A weak moment can be several times too large, and even a large one may not be real."], "caution": "Some of these results are doubtful; see the notes after them.", "structure": {"cell": {"a": 4.965, "c": 8.125}, "sites": [["Y", "1a", 0, 0, 0], ["Nb", "1a", 0, 0, 0.3895], ["Nb", "1b", "1/3", "2/3", 0.4935], ["Nb", "1b", "1/3", "2/3", 0.8638], ["Fe", "1c", "2/3", "1/3", 0.4359], ["Fe", "1c", "2/3", "1/3", 0.9364], ["Fe", "3d", 0.4988, 0.5012, 0.1924], ["Fe", "3d", 0.8342, 0.1658, 0.6811]], "relaxed_in": "r²SCAN", "starting_structure": "a calculated one from the Alexandria database"}, "values": {"magnetic_order": "ferrimagnetic", "kind_of_order_is_decided_in_this_method": true, "net_moment_μB_per_formula_unit": 16.47, "magnetisation_T": 1.11, "site_moments_μB": {"Y": -0.35, "Nb1": -0.47, "Nb2": -0.29, "Nb3": -0.98, "Fe1": 2.66, "Fe2": 2.64, "Fe3": 2.58, "Fe4": 2.6}, "spin_polarisation_at_fermi_level_percent": 29, "list_of_orders": [{"order": "the ground state's order (spins opposed in none of the Fe1–Fe3 pairs at 2.45 Å, none of the Fe1–Fe4 pairs at 2.46 Å, none of the Fe2–Fe4 pairs at 2.53 Å, none of the Fe2–Fe3 pairs at 2.53 Å and all of the Fe4–Nb3 pairs at 2.89 Å)", "energy_meV_per_magnetic_atom": 0}, {"order": "spins opposed in none of the Fe1–Fe3 pairs at 2.45 Å, all of the Fe1–Fe4 pairs at 2.46 Å, none of the Fe2–Fe4 pairs at 2.53 Å, none of the Fe2–Fe3 pairs at 2.53 Å and all of the Fe4–Nb3 pairs at 2.89 Å", "energy_meV_per_magnetic_atom": 12.5}, {"order": "spins opposed in all of the Fe1–Fe3 pairs at 2.45 Å, none of the Fe1–Fe4 pairs at 2.46 Å, none of the Fe2–Fe4 pairs at 2.53 Å, none of the Fe2–Fe3 pairs at 2.53 Å and all of the Fe4–Nb3 pairs at 2.89 Å", "energy_meV_per_magnetic_atom": 27}]}, "ground_state": {"method": "r²SCAN", "program": "dft", "energy_above_hull_meV_per_atom": 49}, "notes_on_the_results": {"notes": ["By their coarse meshes of k-points, the list's energies can be several meV off.", "This is the lowest state found from 67 collinear starts. The list's distances and energies, per Fe, are from rougher runs with fewer k-points, on the structure relaxed from parallel spins. Some spins of a parallel start turned over by themselves, so there is no relaxed parallel state to compare with. The list leaves out further states, from +58 up.", "By our own fit to the orders' energies, the couplings compete. So a non-collinear order, which this search leaves out, may be lower."]}}